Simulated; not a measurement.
{"formula": "Ba2Sr3CaTe6", "space_group": "C2/m", "property": "infrared spectrum", "method": {"name": "r²SCAN+rVV10, from the harmonic vibrations at Γ and the Born charges, with the response to a field in r²SCAN", "program": "dft", "known_error": "In our tests of r²SCAN on 200 measured infrared and Raman lines of 41 crystals, half of the frequencies were within 1.6% and nine in ten within 7%, soft ones worst, but no intensity was compared with a measurement."}, "notes": ["By symmetry, the optical modes are 10Ag + 5Bg, seen in Raman spectra alone; and 6Au + 12Bu, seen in infrared spectra alone.", "Only a few kinds of bond are examined in naming a mode's motion, so it may also stretch others.", "The lines are at their harmonic, transverse frequencies. Stability away from Γ wasn't calculated. Intensities are areas, averaged over directions and for a mole of the formula as it's written. A relative one has the largest as 100, and is null where symmetry forbids the line. Brackets give the direction of the field that is absorbed. Only the main shares of the kinetic energy are given.", "The values leave out spin–orbit coupling.", "The remaining notes are on the crystal's structure and ground state.", "The gap in r²SCAN+rVV10 is typically 20 to 30% too narrow, by our tests.", "With spin–orbit coupling a gap in r²SCAN+rVV10 is usually too narrow, so it needn't be nearer the real one than the gap without."], "caution": "Some of these results are doubtful; see the notes after them.", "values": {"infrared_active_lines": 18, "strongest_line_cm-1": 125, "its_intensity_km_per_mol": 344, "total_intensity_km_per_mol": 2069, "highest_polar_longitudinal_frequency_cm-1": 175, "lines": [{"frequency_cm-1": 40, "symmetry": "Bg", "relative_intensity": null, "raman_active": true, "kinetic_energy": "Te 53%, Ba 31%, Sr 16%"}, {"frequency_cm-1": 40, "symmetry": "Ag", "relative_intensity": null, "raman_active": true, "kinetic_energy": "Te 53%, Ba 30%, Sr 16%"}, {"frequency_cm-1": 45, "symmetry": "Bu (⊥ b)", "relative_intensity": 0, "raman_active": false, "kinetic_energy": "Te 64%, Sr 20%"}, {"frequency_cm-1": 45, "symmetry": "Au (∥ b)", "relative_intensity": 0, "raman_active": false, "kinetic_energy": "Te 63%, Sr 23%"}, {"frequency_cm-1": 57, "symmetry": "Ag", "relative_intensity": null, "raman_active": true, "kinetic_energy": "Te 50%, Ba 31%, Sr 19%"}, {"frequency_cm-1": 63, "symmetry": "Bu (⊥ b)", "relative_intensity": 3, "raman_active": false, "kinetic_energy": "Te 70%"}, {"frequency_cm-1": 69, "symmetry": "Bg", "relative_intensity": null, "raman_active": true, "kinetic_energy": "Te 99%"}, {"frequency_cm-1": 79, "symmetry": "Ag", "relative_intensity": null, "raman_active": true, "kinetic_energy": "Te 94%"}, {"frequency_cm-1": 85, "symmetry": "Au (∥ b)", "relative_intensity": 14, "raman_active": false, "kinetic_energy": "Sr 65%, Te 21%", "motion": "stretches Sr–Te"}, {"frequency_cm-1": 89, "symmetry": "Bg", "relative_intensity": null, "raman_active": true, "kinetic_energy": "Ba 49%, Te 28%, Sr 24%"}, {"frequency_cm-1": 89, "symmetry": "Bu (⊥ b)", "relative_intensity": 3, "raman_active": false, "kinetic_energy": "Sr 42%, Ba 39%, Te 17%"}, {"frequency_cm-1": 89, "symmetry": "Au (∥ b)", "relative_intensity": 5, "raman_active": false, "kinetic_energy": "Ba 57%, Sr 29%"}, {"frequency_cm-1": 93, "symmetry": "Ag", "relative_intensity": null, "raman_active": true, "kinetic_energy": "Te 96%"}, {"frequency_cm-1": 93, "symmetry": "Au (∥ b)", "relative_intensity": 9, "raman_active": false, "kinetic_energy": "Te 89%"}, {"frequency_cm-1": 94, "symmetry": "Bg", "relative_intensity": null, "raman_active": true, "kinetic_energy": "Te 80%"}, {"frequency_cm-1": 96, "symmetry": "Bu (⊥ b)", "relative_intensity": 47, "raman_active": false, "kinetic_energy": "Te 63%, Sr 31%"}, {"frequency_cm-1": 99, "symmetry": "Ag", "relative_intensity": null, "raman_active": true, "kinetic_energy": "Te 93%"}, {"frequency_cm-1": 102, "symmetry": "Bu (⊥ b)", "relative_intensity": 58, "raman_active": false, "kinetic_energy": "Sr 47%, Te 38%", "motion": "stretches Sr–Te"}, {"frequency_cm-1": 106, "symmetry": "Ag", "relative_intensity": null, "raman_active": true, "kinetic_energy": "Sr 39%, Te 34%, Ba 27%"}, {"frequency_cm-1": 106, "symmetry": "Bu (⊥ b)", "relative_intensity": 34, "raman_active": false, "kinetic_energy": "Te 85%"}, {"frequency_cm-1": 108, "symmetry": "Ag", "relative_intensity": null, "raman_active": true, "kinetic_energy": "Te 67%, Ba 28%"}, {"frequency_cm-1": 113, "symmetry": "Ag", "relative_intensity": null, "raman_active": true, "kinetic_energy": "Ba 45%, Te 43%"}, {"frequency_cm-1": 113, "symmetry": "Bu (⊥ b)", "relative_intensity": 7, "raman_active": false, "kinetic_energy": "Ba 49%, Te 35%"}, {"frequency_cm-1": 118, "symmetry": "Au (∥ b)", "relative_intensity": 74, "raman_active": false, "kinetic_energy": "Ca 82%, Te 16%", "motion": "stretches Ca–Te"}, {"frequency_cm-1": 119, "symmetry": "Bu (⊥ b)", "relative_intensity": 54, "raman_active": false, "kinetic_energy": "Te 54%, Sr 33%", "motion": "stretches Sr–Te"}, {"frequency_cm-1": 125, "symmetry": "Ag", "relative_intensity": null, "raman_active": true, "kinetic_energy": "Te 54%, Sr 31%, Ba 15%", "motion": "stretches Sr–Te"}, {"frequency_cm-1": 125, "symmetry": "Bu (⊥ b)", "relative_intensity": 67, "raman_active": false, "kinetic_energy": "Sr 55%, Te 36%", "motion": "stretches Sr–Te"}, {"frequency_cm-1": 125, "symmetry": "Au (∥ b)", "relative_intensity": 100, "raman_active": false, "kinetic_energy": "Sr 51%, Te 41%", "motion": "stretches Sr–Te"}, {"frequency_cm-1": 126, "symmetry": "Bg", "relative_intensity": null, "raman_active": true, "kinetic_energy": "Sr 50%, Te 40%", "motion": "stretches Sr–Te"}, {"frequency_cm-1": 132, "symmetry": "Bu (⊥ b)", "relative_intensity": 93, "raman_active": false, "kinetic_energy": "Sr 50%, Ca 33%, Te 17%", "motion": "stretches Sr–Te"}, {"frequency_cm-1": 137, "symmetry": "Ag", "relative_intensity": null, "raman_active": true, "kinetic_energy": "Sr 72%, Te 16%", "motion": "stretches Sr–Te"}, {"frequency_cm-1": 152, "symmetry": "Bu (⊥ b)", "relative_intensity": 15, "raman_active": false, "kinetic_energy": "Ca 47%, Sr 38%", "motion": "stretches Ca–Te and Sr–Te"}, {"frequency_cm-1": 160, "symmetry": "Bu (⊥ b)", "relative_intensity": 17, "raman_active": false, "kinetic_energy": "Ca 74%, Sr 18%", "motion": "stretches Ca–Te"}]}, "structure": {"cell": {"a": 20.764, "b": 4.764, "c": 9.545, "beta": 103.29}, "sites": [["Ba", "4i", 0.3351, 0, 0.1694], ["Sr", "2a", 0, 0, 0], ["Sr", "4i", 0.3324, 0, 0.6644], ["Ca", "2c", 0, 0, 0.5], ["Te", "4i", 0.163, 0, 0.5723], ["Te", "4i", 0.1637, 0, 0.0914], ["Te", "4i", 0.4962, 0, 0.7387]], "relaxed_in": "r²SCAN+rVV10", "starting_structure": "a calculated one from the Alexandria database"}, "ground_state": {"method": "r²SCAN+rVV10", "program": "dft", "energy_above_hull_meV_per_atom": 24, "magnetic_order": "none"}, "notes_on_the_results": {"notes": ["The second strongest line, at 132 cm⁻¹, is 93% as strong as the strongest, so a small error could make them change places.", "The Born charges, as means over directions and each element's atoms, are 2.52 for Ba, 2.37 for Sr, 2.40 for Ca and −2.43 for Te."]}, "run_times": {"this_property": ["r²SCAN+rVV10 finite-difference Γ-point phonons with their ground state (12 atoms, 36 k-points): 1.7 min on 16 vCPUs (AMD EPYC).", "r²SCAN DFPT permittivity and Born charges with their ground state (12 atoms, 36 k-points, further k-points of its own for the field's response): 83 s on 16 vCPUs (AMD EPYC).", "Together these used 49 vCPU-minutes."]}}